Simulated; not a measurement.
{"conductor": "RuAl (CsCl type)", "grain_boundary": "asymmetric 35.4° boundary (1 -4 1)/(-11 -4 5) (Σ27)", "series": ["Asymmetric high-angle grain boundaries in RuAl (CsCl type)", "The asymmetric 35.4° boundary (1 -4 1)/(-11 -4 5) (Σ27) in cubic conductors"], "method_of_the_energies": "Plane-wave PAW DFT in our DFT code, at 0 K, without vibrations or spin–orbit coupling. The periodic cell has 262 atoms, and two boundaries about 16 Å apart, which an inversion makes alike. r²SCAN relaxed its atoms (to 0.015 eV/Å, on a coarser mesh, and without the program's test for saddles) and its third vector. The energies are single points on a mesh of 18 k-points in the whole zone, in a single layer along the normal, with a Gaussian smearing of 0.15 eV extrapolated to none, and with the search for lower electronic states on. Those in PBEsol and RPBE are on r²SCAN's structures, scaled evenly to each method's own bulk volume. The plane waves fade out smoothly around 450 eV in r²SCAN, 450 eV in PBEsol and 450 eV in RPBE. The boundary's energy is the excess over the perfect crystal, on the same k-points in the plane, so that much of their error cancels.", "method_of_the_resistance": "Landauer transmission at zero bias between two semi-infinite perfect crystals, from plane-wave PAW DFT in our DFT code, in r²SCAN, PBEsol and LAK (the meta-GGA of Lebeda, Aschebrock and Kümmel), all on one structure. The junction's potential comes from a slab of 388 atoms, with about 15 Å or more of each crystal, k-points that span 38 Å or more, a Gaussian smearing of 0.1 eV and no search for lower electronic states. Each crystal's potential comes from a bulk run of its own. The plane waves fade out smoothly around 450 eV in r²SCAN, 360 eV in PBEsol and 570 eV in LAK. The conductance per area, G, is averaged over the electrons' energies at 300 K, with the atoms at rest, and is summed over 42 inequivalent k-points in r²SCAN, on a fixed mesh of 10×8. With G₁ and G₂ the perfect crystals' ballistic conductances, the specific resistance is 1/G − (1/G₁ + 1/G₂)/2, a formula that takes the arriving electrons' directions to be randomised. 1 fΩ m² is 10⁻¹⁵ Ω m². The junction is one boundary of the periodic cell, cut midway to the next on each side, and not relaxed again. The program's second, refined self-consistent run was left out.", "structure_found_by": "Learned potentials only proposed the structures. 4 independent searches, and one more from their best, made 16,150 trials on the learned NEP89 and PET-MAD-XS, many with annealing, that varied the grains' slide and the boundary's number of atoms, and exchanged unlike atoms, at the crystal's own composition. The learned PET-MAD ranked the best, and another learned potential annealed the lowest again. r²SCAN relaxed 17 candidates, and this is the lowest that ended soundly, as the relaxation's mesh ranked them. No larger repeat was tried, and the search kept the boundary to a layer about 10 Å thick.", "tests": "These tests began from our usual meshes, which have a single layer of k-points along the normal. We tested one randomly drawn high-angle boundary in each of nine conductors, in r²SCAN. Grains about 1.7 times as thick changed the energy by at most 3%. Outside MoSi2, they changed the resistance by 4% in Cu and by under 2% in the rest. In six, 18 Å of each crystal in place of 11, and a finer sum over k-points, each changed the resistance by under 1%. MoSi2's changed by 7% with a longer slab and by 2% with a finer sum. Searches twice as long, from other seeds, changed the energy by at most 1.9% for eight boundaries in elemental metals and eight in compounds, but two of their resistances by 5 and 9%. For one boundary each in CoAl, RhAl, IrAl, NiSi and NiSi2, 22 Å of each crystal in place of 15 changed the resistance by at most 0.4%, though a crystal's potential had strayed by up to 0.5 eV. On 15 ordered grain boundaries in 11 conductors, 25 Å of each crystal in the slab changed the resistance by at most 0.5%. As a second code, SIESTA with TBtrans repeated 21 of our smaller general boundaries and faults in PBEsol, on the same structures and by the same formula. Of those, 9 had guests, and all were drawn at random. Our DFT code's whole resistance differed from SIESTA's by a median 0.9%, and by at most 19%.", "lab_check": "We found no usable measurement of the resistance of a boundary or fault in such a compound. On elemental metals' clean boundaries this method missed its lab check, as in earlier studies, since real polycrystals resisted up to several times as much. These energies haven't been compared with measurements.", "geometry": {"chosen": "At random, from the boundaries with unlike planes on the two sides that fit a small periodic cell, are turned by over 15° and lie over 10° from a symmetric one, leaving out those near Σ3 to Σ11. It stands for a general boundary, but isn't a draw from a real film's.", "lower grain": {"plane": "(1 -4 1)", "along_x": "[-1 -1 -3]"}, "upper grain": {"plane": "(-11 -4 5)", "along_x": "[-1 -1 -3]"}, "disorientation_deg": 35.4, "that_smallest_equivalent_rotation's_axis_from_the_boundary's_normal_deg": 18, "sigma": 27, "largest_strain_of_either_grain_in_the_plane_percent": 0.0, "r²SCAN_lattice_constants_A": [2.983, 2.983, 2.983]}, "doubts": ["Some of these results are doubtful; see the notes after them."], "energy_J_m2": {"r²SCAN": 1.78, "PBEsol": 1.78, "RPBE": 1.59}, "resistance": {"r²SCAN": {"specific_resistance_fOhm_m2": 1.66, "conductance_per_fOhm_m2": 0.4156, "perfect_crystal's_ballistic_conductance_per_fOhm_m2": {"lower grain": 1.31, "upper grain": 1.36}, "percent_of_channels_reflected": {"lower grain": 68.2, "upper grain": 69.4}, "percent_that_must_reflect_for_want_of_a_channel_at_the_same_wavevector_of_this_cell": {"lower grain": 2.0, "upper grain": 6.0}, "change_in_the_resistance_on_every_other_k_point_percent": 0.1}, "PBEsol": {"specific_resistance_fOhm_m2": 1.56, "conductance_per_fOhm_m2": 0.4326, "perfect_crystal's_ballistic_conductance_per_fOhm_m2": {"lower grain": 1.32, "upper grain": 1.36}, "percent_of_channels_reflected": {"lower grain": 67.2, "upper grain": 68.1}, "percent_that_must_reflect_for_want_of_a_channel_at_the_same_wavevector_of_this_cell": {"lower grain": 2.0, "upper grain": 5.0}, "change_in_the_resistance_on_every_other_k_point_percent": 0.0}, "LAK": {"specific_resistance_fOhm_m2": 1.77, "conductance_per_fOhm_m2": 0.3959, "perfect_crystal's_ballistic_conductance_per_fOhm_m2": {"lower grain": 1.3, "upper grain": 1.35}, "percent_of_channels_reflected": {"lower grain": 69.6, "upper grain": 70.7}, "percent_that_must_reflect_for_want_of_a_channel_at_the_same_wavevector_of_this_cell": {"lower grain": 2.0, "upper grain": 6.0}, "change_in_the_resistance_on_every_other_k_point_percent": 0.3}}, "its_range_across_methods_as_percent_of_their_mean": 12.4, "resistivity_that_one_such_boundary_across_a_line_every_10_nm_would_add_uOhm_cm": {"r²SCAN": 16.6, "PBEsol": 15.6, "LAK": 17.7}, "resistance_over_that_of_a_wall_that_scatters_every_electron_at_random": {"r²SCAN": 2.2, "PBEsol": 2.1, "LAK": 2.3}, "copper_by_the_same_methods": {"of": "the same boundary", "specific_resistance_fOhm_m2": {"r²SCAN": 0.167, "PBEsol": 0.168, "LAK": 0.171}, "this_one's_over_that": {"r²SCAN": 9.9, "PBEsol": 9.3, "LAK": 10}}, "another_form_of_this_boundary": {"about": "In r²SCAN, the highest form on which one of the searches ended, as the relaxation's mesh ranked them.", "energy_J_m2": 1.8, "specific_resistance_fOhm_m2": 1.33}, "the_boundary": {"about": "In r²SCAN, against the perfect crystal with as many atoms. An atom is disturbed if its dozen or so nearest neighbours lie, as a root mean square, over 0.26 Å from their places on either side, where one of the wrong element counts as missing.", "repeat's_area_A2": 113.3, "excess_volume_A3_per_A2": 0.39, "disturbed_atoms_per_nm2": 41.5, "thickness_of_their_layer_A": 7.6, "change_in_pairs_within_2.78_A_per_nm2": {"Al–Al": 8.8, "Al–Ru": -36.2, "Ru–Ru": 13.2}, "shortest_distances_A": {"Al–Al": {"here": 2.59, "in_the_bulk": 2.98}, "Al–Ru": {"here": 2.34, "in_the_bulk": 2.58}, "Ru–Ru": {"here": 2.5, "in_the_bulk": 2.98}}, "roomiest_hole's_distance_to_its_atoms_A": {"here": 2.19, "in_the_bulk": 1.67}}, "structure": {"repeat_in_the_plane_A": [[9.8936, 0.0, 0.0], [-4.4971, 11.4477, 0.0]], "lower_crystal": {"fills_the_heights_below_A": -0.352, "vectors_A": [[1.7988, 3.8159, 0.0], [-8.0948, 3.8159, 0.0], [-2.6983, -1.06, 0.7031]], "atoms_A": [["Ru", 2.249, -1.06, 0.703], ["Al", 0.0, 0.0, 0.0]]}, "atoms_between_A": [["Ru", 6.761, 3.821, -0.019], ["Al", 1.812, 3.802, -0.016], ["Al", 0.0, 0.0, 0.0], ["Ru", 4.947, 0.0, 0.0], ["Al", 3.585, 7.646, 0.016], ["Ru", -1.364, 7.626, 0.019], ["Al", -0.88, 2.74, 0.679], ["Ru", 4.061, 2.752, 0.692], ["Al", 2.697, 10.388, 0.702], ["Ru", 5.839, 6.571, 0.703], ["Ru", -2.261, 10.389, 0.721], ["Al", 0.892, 6.584, 0.722], ["Al", 6.319, 1.681, 1.381], ["Ru", 3.154, 5.513, 1.399], ["Ru", 1.362, 1.688, 1.399], ["Al", -0.015, 9.326, 1.416], ["Al", -1.797, 5.527, 1.423], ["Ru", 4.936, 9.334, 1.434], ["Al", 5.414, 4.445, 2.091], ["Ru", 0.459, 4.449, 2.091], ["Ru", 8.559, 0.62, 2.105], ["Al", 3.597, 0.62, 2.111], ["Al", -2.715, 8.269, 2.134], ["Ru", 2.236, 8.278, 2.134], ["Ru", 7.678, 3.378, 2.772], ["Al", 2.717, 3.382, 2.795], ["Ru", 1.357, 11.006, 2.807], ["Al", 4.483, 7.228, 2.828], ["Al", -3.604, 11.028, 2.846], ["Ru", -0.45, 7.225, 2.846], ["Ru", 4.976, 2.295, 3.476], ["Al", 0.027, 2.303, 3.489], ["Al", 1.794, 6.147, 3.522], ["Ru", 6.733, 6.162, 3.529], ["Ru", -1.362, 9.953, 3.53], ["Al", 3.58, 9.981, 3.568], ["Al", 7.216, 1.245, 4.168], ["Al", -0.903, 5.094, 4.189], ["Ru", 4.077, 5.103, 4.192], ["Ru", 2.258, 1.254, 4.238], ["Ru", 5.805, 8.926, 4.255], ["Al", 0.885, 8.96, 4.282], ["Al", 6.314, 3.978, 4.809], ["Al", 4.5, 0.175, 4.873], ["Ru", 1.356, 4.001, 4.888], ["Ru", 3.097, 7.867, 4.951], ["Al", -1.877, 7.9, 4.957], ["Ru", 9.431, 0.223, 4.993], ["Al", 3.659, 2.951, 5.492], ["Ru", 8.498, 2.947, 5.6], ["Al", -2.735, 10.597, 5.625], ["Ru", 0.394, 6.844, 5.641], ["Al", 5.349, 6.876, 5.668], ["Ru", 2.238, 10.682, 5.727], ["Al", 2.686, 5.728, 6.211], ["Ru", 7.573, 5.696, 6.286], ["Ru", 5.867, 1.868, 6.335], ["Al", 0.875, 1.881, 6.344], ["Al", 4.379, 9.536, 6.395], ["Ru", -0.53, 9.59, 6.427], ["Al", -0.011, 4.674, 6.795], ["Ru", 5.08, 4.6, 6.908], ["Ru", 3.192, 0.89, 7.024], ["Al", 1.758, 8.569, 7.052], ["Al", 8.237, 0.898, 7.137], ["Ru", -3.309, 8.617, 7.206], ["Ru", 2.347, 3.541, 7.562], ["Al", -1.162, 7.55, 7.586], ["Al", 0.864, 11.079, 7.794], ["Ru", 7.243, 3.539, 7.798], ["Ru", 3.861, 7.353, 7.805], ["Ru", -4.0, 11.169, 7.897], ["Al", 6.341, 6.384, 8.425], ["Ru", 4.629, 2.552, 8.464], ["Ru", 3.195, 10.329, 8.756], ["Al", -1.532, 10.317, 8.84], ["Ru", -1.097, 5.517, 8.841], ["Al", 3.861, 5.165, 8.851], ["Al", 0.309, 3.398, 9.021], ["Ru", 1.934, 1.41, 9.117], ["Al", 6.694, 1.328, 9.228], ["Ru", 0.348, 8.461, 9.254], ["Al", 5.028, 8.679, 9.393], ["Al", 1.343, 6.09, 9.744], ["Ru", 8.983, 1.55, 10.033], ["Al", 7.682, 3.812, 10.235], ["Ru", 2.567, 3.804, 10.253], ["Ru", -2.61, 8.647, 10.367], ["Ru", 0.805, 11.037, 10.389], ["Al", -4.014, 10.969, 10.486], ["Al", 3.986, 1.692, 10.601], ["Al", 2.33, 8.813, 10.668], ["Ru", 3.701, 6.615, 10.803], ["Al", -1.236, 6.625, 11.019], ["Ru", 0.032, 4.395, 11.269], ["Al", 4.883, 4.373, 11.308], ["Ru", 6.261, 2.222, 11.458], ["Al", 7.603, -0.009, 11.556], ["Al", 1.271, 2.119, 11.557], ["Ru", -1.813, 11.378, 11.563], ["Ru", 4.52, 9.28, 11.754], ["Al", -0.432, 9.235, 11.757], ["Ru", 0.975, 7.113, 12.052], ["Al", 5.876, 7.118, 12.069], ["Ru", 7.188, 4.918, 12.389], ["Al", 2.281, 4.983, 12.45], ["Al", 8.547, 2.674, 12.587], ["Ru", 3.549, 2.724, 12.739], ["Ru", -0.059, 0.472, 12.795], ["Al", 4.916, 0.493, 12.845], ["Al", -3.15, 9.734, 12.95], ["Ru", 1.798, 9.788, 12.975], ["Ru", -1.798, 7.598, 13.227], ["Al", 3.172, 7.607, 13.242], ["Al", -0.425, 5.445, 13.547], ["Ru", 4.518, 5.44, 13.546], ["Al", 5.84, 3.232, 13.811], ["Ru", 0.891, 3.21, 13.813], ["Al", 2.204, 0.945, 13.957], ["Ru", 7.175, 1.02, 13.972], ["Ru", -0.921, 10.242, 14.158], ["Al", 4.004, 10.254, 14.184], ["Al", 0.449, 8.09, 14.395], ["Ru", 5.393, 8.1, 14.414], ["Al", 6.753, 5.936, 14.716], ["Ru", 1.795, 5.937, 14.726], ["Ru", 8.104, 3.721, 14.936], ["Al", 3.149, 3.779, 15.004], ["Al", -0.475, 1.504, 15.161], ["Ru", 4.464, 1.524, 15.175], ["Al", 1.329, 10.748, 15.337], ["Ru", -3.633, 10.744, 15.343], ["Al", -2.27, 8.564, 15.597], ["Ru", 2.68, 8.571, 15.601]], "upper_crystal": {"fills_the_heights_above_A": 15.739, "vectors_A": [[-9.8936, 0.0, 0.0], [4.4971, -11.4477, 0.0], [-3.5977, -2.1906, 0.2344]], "atoms_A": [["Ru", 2.688, 8.585, 15.622], ["Al", 0.44, 8.09, 14.45]]}}, "notes_on_the_results": {"doubts": ["In r²SCAN another form, within 0.02 J/m² of this one, resists 19% less."]}, "run_times": ["r²SCAN relaxation of the bulk, in our DFT code (2 atoms): 8 s on 16 vCPUs (AMD EPYC).", "search for the boundary's low forms, on the learned potentials NEP89, PET-MAD-XS and PET-MAD, 5 runs: 5,442 to 6,282 s each on 32 vCPUs (AMD EPYC, Intel Xeon).", "anneals by molecular dynamics, and relaxations with a learned potential, and not DFT, 3 runs (262 to 272 atoms): 388 to 597 s each on one shared H100.", "r²SCAN relaxation of a form of the boundary, in our DFT code, 12 runs (260 to 274 atoms): 12 to 19 s each on one H200.", "r²SCAN single points of the grains' perfect crystals, in our DFT code, 2 runs (2 atoms): 7 to 16 s each on one H200.", "r²SCAN relaxation of a form of the boundary, in our DFT code, 5 runs (254 to 272 atoms): 14 to 23 s each on one H100.", "r²SCAN single point of the bicrystal, in our DFT code, 2 runs (262 to 272 atoms): 101 to 112 s each on one H200.", "PBEsol relaxation of the bulk, in our DFT code (2 atoms): 6 s on 16 vCPUs (AMD EPYC).", "PBEsol single point of the bicrystal, in our DFT code (262 atoms): 50 s on one H200.", "PBEsol single points of the grains' perfect crystals, in our DFT code (2 atoms): 19 s on one H200.", "RPBE relaxation of the bulk, in our DFT code (2 atoms): 6 s on 16 vCPUs (AMD EPYC).", "RPBE single point of the bicrystal, in our DFT code (262 atoms): 58 s on one H200.", "RPBE single points of the grains' perfect crystals, in our DFT code (2 atoms): 11 s on one H200.", "r²SCAN transmission in our DFT code, 2 runs (388 to 390 atoms): 188 to 200 s each on one H200.", "PBEsol transmission in our DFT code (388 atoms): 161 s on one H200.", "LAK transmission in our DFT code (388 atoms): 282 s on one H200."]}